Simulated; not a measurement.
{"formula": "BaZn3F9", "space_group": "P6/mmm", "property": "electric field gradients and quadrupole couplings", "method": {"name": "r²SCAN", "program": "dft", "known_error": "In our tests on 74 crystals, none a known magnet or with a U, 83 quadrupole couplings lay typically 10% from the measured ones, but small ones can be far off, and in four salts with nearly degenerate d orbitals Fe's Mössbauer splittings were mostly 1.6 to 3 times too large."}, "notes": ["The gradients are for atoms at rest. Vzz is the tensor's principal value of largest size. A coupling is the size of eQVzz/h, for the isotope's tabulated quadrupole moment Q (Stone, IAEA, INDC(NDS)-0833, 2021). A site's number counts its element's sites in the structure's order.", "The gradients are those of the magnetic state, whose order, uneven filling of the orbitals or slight distortion can give a site a gradient or an asymmetry that the structure's symmetry forbids. Where it makes a site's atoms differ, the largest is given. An NQR line leaves out the hyperfine field of that order, which would split it.", "The remaining notes are on the crystal's structure and ground state.", "Without a U, r²SCAN can turn an insulating oxide or halide with moments into a metal.", "r²SCAN can give a metal moments that are too large, or that the real one lacks, and can choose the wrong order."], "caution": "Some of these results are doubtful; see the notes after them.", "structure": {"cell": {"a": 7.319, "c": 3.859}, "sites": [["Ba", "1a", 0, 0, 0], ["Zn", "3g", 0.5, 0, 0.5], ["F", "3f", 0.5, 0, 0], ["F", "6m", 0.1907, 0.3814, 0.5]], "relaxed_in": "r²SCAN", "starting_structure": "a calculated one from the Alexandria database"}, "values": {"sites": {"Ba": {"Vzz_1e21_V_per_m2": 7.16, "asymmetry": 0.0, "isotope": "137Ba", "quadrupole_coupling_size_MHz": 40.9, "highest_NQR_line_MHz": 20.4}, "Zn": {"Vzz_1e21_V_per_m2": -2.04, "asymmetry": 0.09, "Vzz_axis": "at right angles to c", "isotope": "67Zn", "quadrupole_coupling_size_MHz": 6.0, "highest_NQR_line_MHz": 1.8}, "F1": {"Vzz_1e21_V_per_m2": 15.9, "asymmetry": 0.08}, "F2": {"Vzz_1e21_V_per_m2": 7.92, "asymmetry": 0.68}}}, "ground_state": {"method": "r²SCAN", "program": "dft", "energy_above_hull_meV_per_atom": 100, "magnetic_order": "ferromagnetic", "kind_of_order_is_decided_in_this_method": false}, "notes_on_the_results": {"notes": ["At Zn, a coarser mesh of k-points changes the gradient by 14%.", "Among the atoms of Zn, Vzz lies along 3 different directions.", "At Ba, F1 and F2, a coarser mesh of k-points may change the gradient by up to a quarter, or by 0.04 × 10²¹ V/m² where it is small.", "The remaining notes are on the crystal's structure and ground state.", "The magnetic order is undecided, since no order with opposed spins was tried.", "The ground state's Fermi level lies about 0.4 eV below a gap of about 4.4 eV, with 1 hole between them for every 13 atoms."]}, "run_times": {"this_property": ["r²SCAN single point with electric field gradients, 2 runs (13 atoms, spin-polarised): 31 s (637 k-points) and 43 s (1,377 k-points) on 16 vCPUs (Intel Xeon)."]}}